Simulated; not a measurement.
{"formula": "NbMn4P2", "space_group": "P4_2/mnm", "property": "relaxed structure and formation energy", "method": {"name": "r²SCAN", "program": "dft", "known_error": "On magnetic metals in our tests, it missed measured formation enthalpies by 0.08 eV per atom and volumes by 2% on average. Its competing phases and elements may have used any of our builds. Put on one zero, their energies agreed within 0.13 meV per atom in nine of ten, but about one magnetic run in fifty ended in another state."}, "notes": ["A learned potential took the relaxation's first steps, and DFT finished it. No distortion of lower symmetry was looked for, except any that an order of spins or orbitals brings, so the crystal may be unstable against one.", "The hull is built from a list of measured and predicted phases of these elements, in the same method. Most of those were relaxed by a learned potential and then loosely by DFT, which in a few left the potential's cell as it was.", "In our tests the cohesive energies of 22 transition metals missed by 0.4 eV per atom on average, and a compound carries its elements' errors in proportion.", "The states at the Fermi level are averaged over about 0.1 eV.", "The formation energy is relative to bcc Nb, antiferromagnetic δ-Mn (lower in r²SCAN than its usual form) and black P (measured enthalpies usually start from red P or else from white P, which lies higher).", "Our list of phases has no other structure of this formula, so none was compared.", "r²SCAN can give a metal moments that are too large, or that the real one lacks, and can choose the wrong order."], "values": {"formation_energy_eV_per_atom": -0.479, "energy_above_hull_meV_per_atom": 127, "cohesive_energy_eV_per_atom": 4.21, "band_gap_eV": 0.0, "states_at_fermi_level_per_eV_per_atom": 0.56, "unenhanced_sommerfeld_coefficient_mJ_per_K2_per_mol_of_atoms": 1.32, "density_g_per_cm3": 7.16, "volume_Å3_per_atom": 12.42, "magnetic_order": "antiferromagnetic", "kind_of_order_is_decided_in_this_method": true, "net_moment_μB_per_formula_unit": 0.0, "dimensions_of_bonding": 3, "is_polar": false, "nearest_neighbours_Å": {"Mn–P": 2.26, "Nb–P": 2.77}, "neighbours": {"Nb": "6 P (2 at 2.77 and 4 at 2.78 Å) and 12 Mn (4 at 2.97 and 8 at 3.07 Å) [NbP₆ octahedron, angles 85 to 95°]", "Mn": "3 P (1 at 2.26 and 2 at 2.33 Å), 6 Mn (1 at 2.44, 1 at 2.45 and 4 at 2.55 Å) and 3 Nb (1 at 2.97 and 2 at 3.07 Å) [1 more P at 3.12 Å]", "P": "6 Mn (2 at 2.26 and 4 at 2.33 Å) and 3 Nb (1 at 2.77 and 2 at 2.78 Å)"}, "shortest_distances_of_other_pairs_Å": {"Nb–Nb": 3.75}, "lowest_mixture_of_other_formulas": [{"formula": "Mn2P", "space_group": "Pnma", "share_of_atoms": 0.429, "formation_energy_eV_per_atom": -0.553, "structure_is_by_analogy": true}, {"formula": "NbMnP", "space_group": "Pnma", "share_of_atoms": 0.429, "formation_energy_eV_per_atom": -0.86, "structure_is_from": "the Materials Project"}, {"formula": "Mn", "share_of_atoms": 0.143}], "energy_above_that_mixture_meV_per_atom": 127}, "structure": {"cell": {"a": 6.813, "c": 3.746}, "sites": [["Nb", "2a", 0, 0, 0], ["Mn", "8i", 0.1546, 0.5919, 0], ["P", "4f", 0.2872, 0.2872, 0]], "relaxed_in": "r²SCAN", "before_relaxation": {"source": "a calculated one, made by putting other elements into a structure from the Materials Project or the Crystallography Open Database and relaxing it with the learned potential PET-OMat", "space_group": "P4_2/mnm", "cell": {"a": 6.792, "c": 3.647}, "sites": [["Nb", "2a", 0, 0, 0], ["Mn", "8i", 0.1551, 0.5848, 0], ["P", "4f", 0.2834, 0.2834, 0]]}}, "notes_on_the_results": {"notes": ["Through its 6 P, Nb shares edges with 2 Nb and 12 Mn, and corners with 8 Nb (Nb–P–Nb 138°) and 12 Mn. Through its 3 P, Mn shares edges with 3 Nb and 1 Mn, and corners with 3 Nb and 13 Mn (Mn–P–Mn 67 to 147°).", "The Mn₂P in the mixture lies 18 meV per atom below a measured form, which is in space group P-62m (COD 1539073)."]}, "run_times": {"relaxation_and_ground_state": ["The learned potential PET-OMat, first guess at the structure, which DFT may not use (14 atoms): 6 s on 4 vCPUs (Intel Xeon).", "r²SCAN single point, 8 runs (14 atoms): from 15 s (48 k-points, spin-polarised) to 45 s (320 k-points, spin-polarised, light settings) on 4 vCPUs, summing to 3.8 min.", "r²SCAN single point, 47 runs (spin-polarised): from 7 s (14 atoms, 252 k-points, light settings) to 41 s (28 atoms, 128 k-points, light settings) on 16 vCPUs, summing to 15 min.", "r²SCAN relaxation, 16 runs (spin-polarised): from 14 s (14 atoms, 216 k-points, 4 steps) to 68 s (14 atoms, 275 k-points, 8 steps) on 16 vCPUs, summing to 8.6 min.", "r²SCAN single point with band energies (14 atoms, 504 k-points, bands at 224 k-points, spin-polarised): 78 s on 16 vCPUs (AMD EPYC).", "Together these used 6.8 vCPU-hours."]}}